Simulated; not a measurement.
{"series": "The ions of CrIₙ, in the gas", "what_changes": "the number of I ligands, n", "about": "These values are gathered from the members' own records, and the series may have further members that aren't given here. A pair of members is compared in the methods that have both. The methods disagree on it if two put it in opposite orders, each by more than any stated margin, and it's otherwise too close to tell if one is within that margin. Signs are counted likewise. A percentage is null where the mean size is within the margin. Agreement between methods doesn't show that they're right.", "quantities": [{"quantity": "the vertical ionisation energy, in eV", "methods_and_checks": ["Single points in PySCF, in a triple-zeta basis with diffuse functions (quadruple zeta for CCSD(T)), on ωB97X-D3(BJ) structures, with a shared spin–orbit shift and, unless the value is vertical, zero-point energy. A member may never have been made. The check that follows covers only the members that are marked as within it. On 24 measured vertical ionisation energies of transition metals' compounds (d⁰ and d¹⁰ halides and oxides, metallocenes and two carbonyls), ωB97M-V is off by a mean of 0.22 eV (2.3%), which passes the limit of 5% that was set beforehand, as do its trends."], "members": [{"member": "CrI", "note": "The spin–orbit shift, which is only rough for a transition metal's ions, is 0.22 eV for this value.", "ωB97M-V": 7.97, "PBE0-D3(BJ)": 7.92, "r²SCAN-D4": 7.89, "B2GP-PLYP-D3(BJ)": 8.05, "CCSD(T)": 7.94}, {"member": "CrI2", "note": "In ωB97M-V, CrI2⁺ at the neutral's structure is a mixture of spins (⟨S²⟩ is 4.70, against 3.75 for a pure quartet), and no energy is corrected for that. In B2GP-PLYP-D3(BJ), CrI2⁺ at the neutral's structure slid away from the electronic state that it started in.", "ωB97M-V": 9.11, "PBE0-D3(BJ)": 8.77, "r²SCAN-D4": 8.43, "B2GP-PLYP-D3(BJ)": 9.18, "CCSD(T)": 8.97}, {"member": "CrI3", "note": "The spin–orbit shift, which is only rough for a transition metal's ions, is 0.33 eV for this value. In ωB97M-V, CrI3⁺ at the neutral's structure is a mixture of spins (⟨S²⟩ is 3.56, against 2.00 for a pure triplet), and no energy is corrected for that. Its own record has more doubts.", "ωB97M-V": 8.95, "PBE0-D3(BJ)": 8.87, "r²SCAN-D4": 8.36, "B2GP-PLYP-D3(BJ)": 9.01, "CCSD(T)": 9.03}], "agreement": {"margin": 0.05, "all methods": {"on_each_member's_sign": {"agree": 3, "disagree": 0}, "on_each_pair's_order": {"agree": 2, "disagree": 1}}, "PBE0-D3(BJ) against ωB97M-V": {"on_each_member's_sign": {"agree": 3, "disagree": 0}, "on_each_pair's_order": {"agree": 2, "disagree": 1}, "mean_difference": -0.157, "mean_absolute_difference_as_percent_of_the_mean_size": 1.8, "mean_absolute_difference_in_changes_between_members_as_percent_of_their_mean_size": 25.4}, "r²SCAN-D4 against ωB97M-V": {"on_each_member's_sign": {"agree": 3, "disagree": 0}, "on_each_pair's_order": {"agree": 3, "disagree": 0}, "mean_difference": -0.45, "mean_absolute_difference_as_percent_of_the_mean_size": 5.2, "mean_absolute_difference_in_changes_between_members_as_percent_of_their_mean_size": 52.6}, "B2GP-PLYP-D3(BJ) against ωB97M-V": {"on_each_member's_sign": {"agree": 3, "disagree": 0}, "on_each_pair's_order": {"agree": 3, "disagree": 0}, "mean_difference": 0.07, "mean_absolute_difference_as_percent_of_the_mean_size": 0.8, "mean_absolute_difference_in_changes_between_members_as_percent_of_their_mean_size": 1.8}, "CCSD(T) against ωB97M-V": {"on_each_member's_sign": {"agree": 3, "disagree": 0}, "on_each_pair's_order": {"agree": 2, "disagree": 1}, "mean_difference": -0.03, "mean_absolute_difference_as_percent_of_the_mean_size": 1.0, "mean_absolute_difference_in_changes_between_members_as_percent_of_their_mean_size": 19.3}}}, {"quantity": "the adiabatic ionisation energy, in eV", "methods_and_checks": ["Single points in PySCF, in a triple-zeta basis with diffuse functions (quadruple zeta for CCSD(T)), on ωB97X-D3(BJ) structures, with a shared spin–orbit shift and, unless the value is vertical, zero-point energy. A member may never have been made. Each ion has the lowest form that any start reached. Other isomers weren't searched for, and may lie lower. The check that follows covers only the members that are marked as within it. On 23 measured adiabatic ionisation energies of transition metals' compounds (small oxides, carbonyls, Cp compounds and three monofluorides), ωB97M-V is off by a mean of 0.22 eV (2.9%), which passes the limit of 5% that was set beforehand, as do its trends."], "members": [{"member": "CrI", "note": "The spin–orbit shift, which is only rough for a transition metal's ions, is 0.20 eV for this value.", "ωB97M-V": 7.96, "PBE0-D3(BJ)": 7.93, "r²SCAN-D4": 7.89, "B2GP-PLYP-D3(BJ)": 8.03, "CCSD(T)": 7.91}, {"member": "CrI2", "note": "CrI2⁺ has 1 new I–I contact at a bonding distance (3.01 Å). So this value isn't comparable with an intact ion's. In r²SCAN-D4 the adiabatic ionisation energy is above the vertical one, by up to 0.35 eV in electronic energy, which a method's own lowest structures and states couldn't give. These are single points on ωB97X-D3(BJ)'s, so at least one of the two values is poor there.", "ωB97M-V": 8.94, "PBE0-D3(BJ)": 8.83, "r²SCAN-D4": 8.9, "B2GP-PLYP-D3(BJ)": 8.91, "CCSD(T)": 9.06}, {"member": "CrI3", "note": "CrI3⁺ has 1 new I–I contact at a bonding distance (2.64 Å). So this value isn't comparable with an intact ion's. In r²SCAN-D4 the adiabatic ionisation energy is above the vertical one, by up to 0.64 eV in electronic energy, which a method's own lowest structures and states couldn't give. These are single points on ωB97X-D3(BJ)'s, so at least one of the two values is poor there. In the reference determinant of B2GP-PLYP-D3(BJ), CrI3 is a mixture of spins (⟨S²⟩ is 4.07, against 3.75 for a pure quartet), which makes B2GP-PLYP-D3(BJ) less sure.", "ωB97M-V": 8.76, "PBE0-D3(BJ)": 8.89, "r²SCAN-D4": 9.27, "B2GP-PLYP-D3(BJ)": 9.1, "CCSD(T)": 8.98}], "agreement": {"margin": 0.05, "all methods": {"on_each_member's_sign": {"agree": 3, "disagree": 0}, "on_each_pair's_order": {"agree": 2, "disagree": 1}}, "PBE0-D3(BJ) against ωB97M-V": {"on_each_member's_sign": {"agree": 3, "disagree": 0}, "on_each_pair's_order": {"agree": 2, "disagree": 1}, "mean_difference": -0.00333, "mean_absolute_difference_as_percent_of_the_mean_size": 1.1, "mean_absolute_difference_in_changes_between_members_as_percent_of_their_mean_size": 24.5}, "r²SCAN-D4 against ωB97M-V": {"on_each_member's_sign": {"agree": 3, "disagree": 0}, "on_each_pair's_order": {"agree": 2, "disagree": 1}, "mean_difference": 0.133, "mean_absolute_difference_as_percent_of_the_mean_size": 2.4, "mean_absolute_difference_in_changes_between_members_as_percent_of_their_mean_size": 59.2}, "B2GP-PLYP-D3(BJ) against ωB97M-V": {"on_each_member's_sign": {"agree": 3, "disagree": 0}, "on_each_pair's_order": {"agree": 2, "disagree": 1}, "mean_difference": 0.127, "mean_absolute_difference_as_percent_of_the_mean_size": 1.7, "mean_absolute_difference_in_changes_between_members_as_percent_of_their_mean_size": 37.8}, "CCSD(T) against ωB97M-V": {"on_each_member's_sign": {"agree": 3, "disagree": 0}, "on_each_pair's_order": {"agree": 3, "disagree": 0}, "mean_difference": 0.0967, "mean_absolute_difference_as_percent_of_the_mean_size": 1.5, "mean_absolute_difference_in_changes_between_members_as_percent_of_their_mean_size": 27.6}}}, {"quantity": "the adiabatic electron affinity, in eV", "methods_and_checks": ["Single points in PySCF, in a triple-zeta basis with diffuse functions (quadruple zeta for CCSD(T)), on ωB97X-D3(BJ) structures, with a shared spin–orbit shift and, unless the value is vertical, zero-point energy. A member may never have been made. Each ion has the lowest form that any start reached. Other isomers weren't searched for, and may lie lower. The check that follows covers only the members that are marked as within it. On 36 measured adiabatic electron affinities of transition metals' compounds (mostly oxides and carbonyls, with only two halides), ωB97M-V is off by a mean of 0.20 eV (9.8%), which passes the limit of 12% that was set beforehand, as do its trends."], "members": [{"member": "CrI", "note": "The quintet of CrI⁻ lies too close to its septet to be sure of its spin.", "ωB97M-V": 1.28, "PBE0-D3(BJ)": 1.38, "r²SCAN-D4": 1.45, "B2GP-PLYP-D3(BJ)": 1.28, "CCSD(T)": 1.37}, {"member": "CrI2", "ωB97M-V": 3.04, "PBE0-D3(BJ)": 2.99, "r²SCAN-D4": 2.91, "B2GP-PLYP-D3(BJ)": 3.05, "CCSD(T)": 2.96}, {"member": "CrI3", "note": "In the reference determinant of B2GP-PLYP-D3(BJ), CrI3 is a mixture of spins (⟨S²⟩ is 4.07, against 3.75 for a pure quartet), which makes B2GP-PLYP-D3(BJ) less sure.", "ωB97M-V": 4.27, "PBE0-D3(BJ)": 3.91, "r²SCAN-D4": 3.59, "B2GP-PLYP-D3(BJ)": 3.79, "CCSD(T)": 3.97}], "agreement": {"margin": 0.05, "all methods": {"on_each_member's_sign": {"agree": 3, "disagree": 0}, "on_each_pair's_order": {"agree": 3, "disagree": 0}}, "PBE0-D3(BJ) against ωB97M-V": {"on_each_member's_sign": {"agree": 3, "disagree": 0}, "on_each_pair's_order": {"agree": 3, "disagree": 0}, "mean_difference": -0.103, "mean_absolute_difference_as_percent_of_the_mean_size": 5.9, "mean_absolute_difference_in_changes_between_members_as_percent_of_their_mean_size": 15.4}, "r²SCAN-D4 against ωB97M-V": {"on_each_member's_sign": {"agree": 3, "disagree": 0}, "on_each_pair's_order": {"agree": 3, "disagree": 0}, "mean_difference": -0.213, "mean_absolute_difference_as_percent_of_the_mean_size": 11.4, "mean_absolute_difference_in_changes_between_members_as_percent_of_their_mean_size": 28.4}, "B2GP-PLYP-D3(BJ) against ωB97M-V": {"on_each_member's_sign": {"agree": 3, "disagree": 0}, "on_each_pair's_order": {"agree": 3, "disagree": 0}, "mean_difference": -0.157, "mean_absolute_difference_as_percent_of_the_mean_size": 5.7, "mean_absolute_difference_in_changes_between_members_as_percent_of_their_mean_size": 16.4}, "CCSD(T) against ωB97M-V": {"on_each_member's_sign": {"agree": 3, "disagree": 0}, "on_each_pair's_order": {"agree": 3, "disagree": 0}, "mean_difference": -0.0967, "mean_absolute_difference_as_percent_of_the_mean_size": 5.5, "mean_absolute_difference_in_changes_between_members_as_percent_of_their_mean_size": 13.0}}}, {"quantity": "the peak of the total cross section for ionisation by electrons, in Å²", "methods_and_checks": ["The binary-encounter-Bethe (BEB) model, on PySCF's Hartree–Fock orbitals with its threshold moved to DFT's ionisation energy, or on G₀W₀'s levels from ωB97X-D3(BJ). Both have core potentials beyond Ne. On 1 measured peak cross section of a transition metal's compound, BEB on Hartree–Fock's levels is off by 0.30 Å² (2.0%), but that is too few to judge."], "members": [{"member": "CrI", "BEB on Hartree–Fock's levels": 10.3, "BEB on G₀W₀'s levels": 10.6}, {"member": "CrI2", "BEB on Hartree–Fock's levels": 13.8, "BEB on G₀W₀'s levels": 14.6}, {"member": "CrI3", "note": "In the reference determinant of B2GP-PLYP-D3(BJ), CrI3 is a mixture of spins (⟨S²⟩ is 4.07, against 3.75 for a pure quartet), which makes B2GP-PLYP-D3(BJ) less sure.", "BEB on Hartree–Fock's levels": 17.8, "BEB on G₀W₀'s levels": 19.7}], "agreement": {"BEB on G₀W₀'s levels against BEB on Hartree–Fock's levels": {"on_each_member's_sign": {"agree": 3, "disagree": 0}, "on_each_pair's_order": {"agree": 3, "disagree": 0}, "mean_difference": 1.0, "mean_absolute_difference_as_percent_of_the_mean_size": 7.2, "mean_absolute_difference_in_changes_between_members_as_percent_of_their_mean_size": 21.3}}}, {"quantity": "the mean static electronic polarisability, in Å³", "methods_and_checks": ["ωB97M-V without its VV10 term, in PySCF, with all electrons in x2c-TZVPPall and diffuse functions. The polarisability is the electronic part alone, from the dipole in small static fields. The check that follows covers only the members that are marked as within it. On 16 measured polarisabilities (of hydrides, halides, three metallocenes and OsO4), ωB97M-V is off by a mean of 0.31 Å³ (3.6%), which passes the limit of 6% that was set beforehand, as do its trends."], "members": [{"member": "CrI", "ωB97M-V": 11.6}, {"member": "CrI2", "ωB97M-V": 16.3}, {"member": "CrI3", "note": "In the reference determinant of B2GP-PLYP-D3(BJ), CrI3 is a mixture of spins (⟨S²⟩ is 4.07, against 3.75 for a pure quartet), which makes B2GP-PLYP-D3(BJ) less sure.", "ωB97M-V": 23.3}]}]}